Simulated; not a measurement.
{"formula": "TlBaSeBr", "space_group": "R-3m", "property": "effective masses", "method": {"name": "r²SCAN+rVV10 without spin–orbit coupling or phonons, as the bare bands' conductivity masses, averaged over each edge's carriers at 300 K", "program": "The DFT code and BoltzTraP2 26.3.1"}, "notes": ["A carrier's mass is the harmonic mean over directions.", "The distance to the next band is the least at one k-point, among the states within 0.1 eV of the edge.", "Spin–orbit coupling on its heavy atoms can change the masses markedly.", "Values are capped at 50 mₑ. A heavier mass is only rough, and the interpolation's noise can make it far too light.", "Coordinates of k are in the reciprocal axes of the conventional cell.", "The remaining notes are on the crystal's structure and ground state.", "Without spin–orbit coupling, the gap in r²SCAN+rVV10 of a halide of Tl or Pb is typically about 10% too narrow.", "With spin–orbit coupling a gap in r²SCAN+rVV10 is usually too narrow, so it needn't be nearer the real one than the gap without."], "caution": "Some of these results are doubtful; see the notes after them.", "values": {"electron_mass_mₑ": 1.1, "electron_masses_by_direction_mₑ": {"in the ab plane": 0.77, "along c": "over 50"}, "electron_density_of_states_mass_mₑ": 3.2, "effective_density_of_conduction_states_at_300_K_per_cm3": 1.5e+20, "conduction_bottom_at": "zone-boundary point k = (0, 0.5, 1)", "distance_to_the_next_conduction_band_eV": 0.96, "hole_mass_mₑ": 3.5, "hole_masses_by_direction_mₑ": {"in the ab plane": 2.7, "along c": 7.5}, "hole_density_of_states_mass_mₑ": 7.0, "effective_density_of_valence_states_at_300_K_per_cm3": 4.7e+20, "valence_top_at": "near k = (0.11, 0.06, 1.5)", "distance_to_the_next_valence_band_eV": 0.01}, "structure": {"cell": {"a": 4.696, "c": 46.14}, "sites": [["Tl", "6c", 0, 0, 0.1943], ["Ba", "6c", 0, 0, 0.3977], ["Se", "6c", 0, 0, 0.1048], ["Br", "6c", 0, 0, 0.3044]], "relaxed_in": "r²SCAN+rVV10", "starting_structure": "a calculated one from the Alexandria database"}, "ground_state": {"method": "r²SCAN+rVV10", "program": "dft", "energy_above_hull_meV_per_atom": 86, "magnetic_order": "none"}, "notes_on_the_results": {"notes": ["Electrons, whose edge lies at the zone-boundary point k = (0, 0.5, 1): 0.77 mₑ in the ab plane and 130 along c, with a harmonic mean of 1.14. Their density-of-states mass, with all bands and valleys, is 3.24 mₑ. At the edge's own wavevector, the next band lies 1.18 eV higher. Among the states within 0.1 eV of the edge, that vertical distance falls to about 0.96 eV.", "With spin–orbit coupling the conduction bottom is at Γ, so the electrons' masses may differ from these."], "on_the_method": {"known_error": "We have no test on bands as narrow as its holes', whose masses depend strongly on the functional, and whose real carriers often hop as small polarons."}}, "run_times": {"this_property": ["r²SCAN+rVV10 single point with band energies, 3 runs (8 atoms, 49 k-points): from 8 s (bands at 1 k-point) to 17 s (bands at 24 k-points) on 4 vCPUs (Intel Xeon), summing to 36 s.", "r²SCAN+rVV10 single point with band energies, 4 runs (8 atoms, 49 k-points): from 12 s (bands at 250 k-points) to 21 s (bands at 320 k-points) on 16 vCPUs (Intel Xeon), summing to 62 s.", "BoltzTraP2, band interpolation and Boltzmann transport (8 atoms, 3 bands, 420 irreducible k-points): 10 s on 4 vCPUs (AMD EPYC).", "Together these used 20 vCPU-minutes."]}}